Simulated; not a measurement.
{"formula": "Li2Cu2HfTe4", "space_group": "C2/m", "property": "optical response and colour of a metal", "method": {"name": "r²SCAN+rVV10", "program": "dft", "known_error": "In our tests on 21 metals, its reflectance near 633 nm missed the measured one by 4 percentage points in the median, but by 19 to 28 in copper, TiN and AuAl₂, and in an earlier test by 38 in VN."}, "notes": ["The spectrum is that of independent particles, without local fields or spin–orbit coupling. The free electrons' damping isn't calculated, but taken as 0.1 eV. The transitions between bands are smeared by 0.1 eV, and their lifetimes, which would smooth peaks and dips, are left out.", "A reflectance is a flat surface's at normal incidence, and the colour is that of its mirror reflection in daylight. They and ε are means over polarisations. The film is free-standing and has that mean ε, and the sunlight is AM1.5G. The sphere is far smaller than the wavelength, and a value for a range is a mean over photon energy. The dip is the lowest clear local minimum from 390 to 750 nm, and its place is only rough.", "r²SCAN+rVV10 puts the filled d bands of Cu too high, so any transitions from them begin too low, in a true metal by some tenths of an eV. Local fields would change ε most for light polarised perpendicular to its layers.", "The remaining notes are on the crystal's structure and ground state.", "r²SCAN+rVV10 puts Cu's and Ag's filled d levels too high, so such a compound's gap is typically 0.6 to 1.1 eV too narrow, and can close."], "caution": "Some of these results are doubtful; see the notes after them.", "values": {"unscreened_plasma_energy_of_free_electrons_eV": null, "polarisation_of_plasmon_and_onset": "none, as they are those of the mean ε", "lowest_plasmon_eV": null, "interband_onset_eV": null, "reflectance_percent": {"450 nm": 29, "550 nm": 37, "633 nm": 40, "650 nm": 41}, "permittivity_at_633_nm": {"ε1": 8.7, "ε2": 12}, "dip_in_reflectance": {"wavelength_nm": 420, "reflectance_percent": 28}, "interband_ε2": {"0.5 eV": 2.3, "0.75 eV": 2.0, "1 eV": 2.0, "1.25 eV": 2.8, "1.5 eV": 7.5, "2 eV": 11, "3 eV": 5.8, "5 eV": 10}, "colour_CIELAB": {"L*": 67, "a*": 1, "b*": 10, "C*": 10}, "sunlight_absorbed_by_an_opaque_piece_percent": 66, "daylight_through_a_10_nm_film_percent": 42, "width_of_hyperbolic_range_eV": 0.08, "absorption_of_a_small_sphere_in_water_um2_per_um3": {"400 to 700 nm": 12, "700 to 1350 nm": 2.1}, "mean_interband_ε2_from_800_to_2500_nm": 3.1}, "structure": {"cell": {"a": 15.016, "b": 4.011, "c": 7.996, "beta": 118.57}, "sites": [["Li", "4i", 0.1299, 0, 0.691], ["Cu", "4i", 0.3135, 0, 0.013], ["Hf", "2a", 0, 0, 0], ["Te", "4i", 0.2195, 0, 0.2243], ["Te", "4i", 0.4943, 0, 0.7348]], "relaxed_in": "r²SCAN+rVV10", "starting_structure": "a calculated one from the Alexandria database"}, "ground_state": {"method": "r²SCAN+rVV10", "program": "dft", "energy_above_hull_meV_per_atom": 66, "magnetic_order": "none"}, "notes_on_the_results": {"notes": ["In this method it is a semimetal, whose few free carriers depend on how the Fermi level is smeared. Their plasma energy comes out about 1.1 eV (1.6 along b, 0.9 at 12° from c and 0.4 at 40° from a), which is too rough to count as a value, and the plasmon gets none either.", "Up to 8 eV, the mean ε₂ of the transitions between bands has local peaks of 12 at 1.9 eV and 13 at 4.4 eV. It is already over 1 at 0.3 eV, the lowest energy that is looked at, so no onset is given.", "At 633 nm, by axis, ε is 3.0 + 19i at 12° from a, 10 + 9.7i along b and 13 + 5.8i at 41° from c. Depending on the polarisation, the reflectance runs from 34 to 51%, a contrast of 18 points by the unrounded values.", "The absorption of a small sphere of it in water has no strong, clear peak between 0.5 and 5 eV, but rises to 45 μm² per μm³ by 5 eV. The sphere's plasmon needs ε₁ near −3.5 and a small ε₂.", "From 0.3 eV, the lowest energy that is looked at, to 0.38 eV the crystal is hyperbolic: ε₁ is negative for one polarisation and positive for another, and in both larger in size than ε₂. The loss matters least at 0.30 eV, where ε is −27 + 22i along b and 11 + 1.2i nearly perpendicular to the bc plane. Its upper end is set by the negative ε₁, and just beyond it ε is −12 + 12i along b."]}, "run_times": {"this_property": ["r²SCAN+rVV10 single point with independent-particle optics (9 atoms, 288 k-points, 144-point k-mesh for the optics, 133 bands, k·p interpolation between the k-points): 37 s on 16 vCPUs (Intel Xeon)."]}}